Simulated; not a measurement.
{"formula": "Ca2AlTaO6", "space_group": "C2/m", "property": "electric field gradients and quadrupole couplings", "method": {"name": "r²SCAN", "program": "dft", "known_error": "In our tests on 74 crystals, 83 quadrupole couplings of various elements lay typically 10% from the measured ones, and within 25% four times in five, though small ones can be far off."}, "notes": ["The gradients are for atoms at rest. Vzz is the tensor's principal value of largest size. A coupling is the size of eQVzz/h, for the isotope's tabulated quadrupole moment Q (Stone, IAEA, INDC(NDS)-0833, 2021). A site's number counts its element's sites in the structure's order.", "Spin–orbit coupling is left out, which can move the gradients at and beside Ta. In our tests it moved some heavy elements' by next to nothing, and Bi's in Bi₂Se₃ by over half.", "The remaining notes are on the crystal's structure and ground state.", "In a wide-gap oxide of Ti, V, Nb, Ta, Mo or W, the gap in r²SCAN is typically 0 to 15% below the measured edge of absorption, by our tests."], "caution": "Some of these results are doubtful; see the notes after them.", "structure": {"cell": {"a": 9.302, "b": 5.403, "c": 5.409, "beta": 125.27}, "sites": [["Ca", "4i", 0.2512, 0, 0.7617], ["Al", "2a", 0, 0, 0], ["Ta", "2d", 0, 0.5, 0.5], ["O", "4i", 0.2455, 0, 0.3241], ["O", "8j", 0.042, 0.2453, 0.7973]], "relaxed_in": "r²SCAN", "starting_structure": "a calculated one from the Open Quantum Materials Database"}, "values": {"sites": {"Ca": {"Vzz_1e21_V_per_m2": -2.17, "asymmetry": 0.42, "isotope": "43Ca", "quadrupole_coupling_size_MHz": 2.14, "highest_NQR_line_MHz": 0.45}, "Al": {"Vzz_1e21_V_per_m2": -0.21, "asymmetry": 0.69, "Vzz_axis": "at 44° to its shortest bond (to O)", "isotope": "27Al", "quadrupole_coupling_size_MHz": 0.731, "highest_NQR_line_MHz": 0.204}, "Ta": {"Vzz_1e21_V_per_m2": 3.82, "asymmetry": 0.95, "isotope": "181Ta", "quadrupole_coupling_size_MHz": 293, "highest_NQR_line_MHz": 56.6}, "O1": {"Vzz_1e21_V_per_m2": 1.91, "asymmetry": 0.94, "isotope": "17O", "quadrupole_coupling_size_MHz": 1.18, "highest_NQR_line_MHz": 0.316}, "O2": {"Vzz_1e21_V_per_m2": 1.81, "asymmetry": 0.34, "isotope": "17O", "quadrupole_coupling_size_MHz": 1.12, "highest_NQR_line_MHz": 0.328}}}, "ground_state": {"method": "r²SCAN", "program": "dft", "energy_above_hull_meV_per_atom": 9, "magnetic_order": "none"}, "notes_on_the_results": {"notes": ["By Löwdin's projections, Al's p orbital along the axis of Vzz holds 0.46 electrons, and the two across it 0.46 each on average. These counts move charge from anions to cations, so they compare only between sites with like neighbours, and to about 0.03 electron. In our tests an imbalance of under 0.2 electron followed the gradient poorly.", "Where the asymmetry is near 1, Vzz's sign and axis say little.", "The remaining notes are on the crystal's structure and ground state.", "The crystal lies 9 meV per atom above another structure of this formula, one from OQMD in space group P2_1/c."]}, "run_times": {"this_property": ["r²SCAN single point with electric field gradients (10 atoms, 7×7×7 k-mesh): 11 s on 4 vCPUs (AMD EPYC).", "r²SCAN single point (10 atoms, 7×7×7 k-mesh): 15 s on 4 vCPUs (AMD EPYC).", "Together these used 1.7 vCPU-minutes."]}}